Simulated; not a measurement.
{"formula": "CdSb", "space_group": "Pbca", "property": "relaxed structure and ground state", "method": {"name": "r²SCAN+rVV10", "program": "dft", "spin_orbit_shift_from": {"band gap": "r²SCAN+rVV10+SOC", "formation energy": "r²SCAN+rVV10+SOC"}, "in_general": "The crystal is relaxed with density functional theory in a plane-wave PAW code, using r²SCAN+rVV10, with spin. That is r²SCAN, a meta-GGA functional, with the nonlocal rVV10 term for dispersion forces. DFT starts from a learned potential's guess (PET-MAD or PET-OMat) where that lies near the starting structure, and from the starting structure too where the guess goes far. A few collinear magnetic orders are tried wherever a moment survives, and the relaxation keeps the starting symmetry unless such an order lowers it. All this is at 0 K, for perfectly ordered crystals, without zero-point energy, spin–orbit coupling or a Hubbard U."}, "values": {"volume_Å3_per_atom": 28.83, "density_g_per_cm3": 6.74, "formation_energy_eV_per_atom": -0.082, "cohesive_energy_eV_per_atom": 2.14, "band_gap_eV": 0.33, "least_direct_gap_eV": 0.59, "formation_energy_with_spin_orbit_eV_per_atom": -0.08, "band_gap_with_spin_orbit_eV": 0.31, "magnetic_order": "none"}, "structure": {"cell": {"a": 6.495, "b": 8.283, "c": 8.573}, "sites": [["Cd", "8c", 0.0457, 0.1207, 0.1334], ["Sb", "8c", 0.1398, 0.574, 0.8966]], "relaxed_in": "r²SCAN+rVV10", "starting_structure": "a measured one from the Crystallography Open Database", "before_relaxation": {"space_group": "Pbca", "cell": {"a": 6.471, "b": 8.253, "c": 8.526}, "sites": [["Cd", "8c", 0.044, 0.119, 0.128], ["Sb", "8c", 0.136, 0.572, 0.892]]}}, "measured": ["Measured at an unlisted temperature: a = 6.471 Å, b = 8.253 Å and c = 8.526 Å (Wyckoff, Crystal Structures, volume 1, 1963; COD 9008881). The relaxed volume is 1.3% larger. In the measured cell, the relaxed fractional coordinates put every atom within 0.05 Å of its measured place. One Cd atom's nearest Cd in the measured crystal lies at 2.99 Å, and in the relaxed one those two lie 3.10 Å apart. Either the calculation or the measurement may be at fault, since published coordinates are often much less sure than the cell."], "notes_on_the_results": {"notes": ["Relaxed CdSb: space group Pbca, 16 atoms in the primitive cell, 28.83 Å³ per atom, 6.74 g/cm³", "Neighbours: Cd has 4 Sb at 2.81 to 3.10 Å and 1 Cd at 3.10 Å. Sb has 4 Cd at 2.81 to 3.10 Å and 1 Sb at 2.82 Å.", "Formation energy: −0.082 eV per atom, from hcp Cd (space group P6_3/mmc) and rhombohedral Sb (space group R-3m).", "Magnetism: no moments survive from a start with parallel spins.", "Band gap (r²SCAN+rVV10): 0.33 eV, indirect, from a point near k = (0.43, 0, 0) to a point near k = (0.28, 0.23, 0.13). At their nearest, the two edges' k-points lie 0.25 Å⁻¹ apart. The least direct gap is 0.59 eV, at a point near k = (0.47, 0, 0). Here k is in the reciprocal axes of the conventional cell.", "Band gap in r²SCAN+rVV10, with spin–orbit coupling: 0.31 eV, against 0.33 eV without it. With it the least direct gap is 0.57 eV.", "In r²SCAN+rVV10 the coupling raises the formation energy by 0.002 eV per atom, to −0.080."]}, "run_times": {"this_calculation": ["r²SCAN+rVV10 single point, 2 runs (16 atoms): 30 s (36 k-points) and 66 s (24 k-points, spin-polarised) on 4 vCPUs (Intel Xeon).", "r²SCAN+rVV10 single point, 2 runs (16 atoms): 17 s (96 k-points) and 22 s (128 k-points) on 16 vCPUs (Intel Xeon).", "r²SCAN+rVV10 relaxation (16 atoms, 54 k-points, 5 steps): 2.5 min on 16 vCPUs (Intel Xeon).", "r²SCAN+rVV10 single point with band energies, 3 runs (16 atoms, 54 k-points): from 12 s (bands at 41 k-points) to 24 s (bands at 85 k-points) on 16 vCPUs, summing to 52 s.", "r²SCAN+rVV10 single point with band energies (16 atoms, 54 k-points, bands at 7 k-points): 44 s on 4 vCPUs (Intel Xeon).", "r²SCAN+rVV10+SOC single point with band energies (16 atoms, 36 k-points, bands at 16 k-points): 8.7 min on 16 vCPUs (Intel Xeon).", "Together these used 3.5 vCPU-hours."]}}